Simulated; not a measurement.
{"material": "NbZn₃ on β-Ga₂O₃(100)", "family": "contacts to zinc oxide and gallium oxide", "design": {"semiconductor": "beta-Ga2O3", "face": "(100)", "contact": "NbZn3"}, "name": "NbZn₃ on β-Ga₂O₃(100)", "semiconductor": "beta-Ga2O3", "semiconductor_face": "(100)", "contact": "NbZn3", "contact_structure": "relaxed from COD 2310977", "contact_space_group": "Pm-3m", "spin": "none, so any magnetic order is left out", "terminating_element": null, "segregated_element": null, "method": "Periodic cells of alternating semiconductor and contact, each with two interfaces and its own orientation of the contact, which takes the strain. The learned potential PET-MAD chose each cell's endings and arrangement. The DFT code then relaxed all but the semiconductor's middle in r²SCAN (PAW, 480 eV). A barrier joins r²SCAN's Fermi level to the bulk's HSE06 band edges through the electrostatic potential in that middle. It and the interface energy are means of the cell's two interfaces. The interface energy is against the bulk semiconductor and the strained contact, whose strain energy is the learned potential's, at the chemical potentials given, which are in the middle of any range that is left free, and against the pure element for any added atoms. That with no reservoir has each cell at the potentials that favour it least, of those that the two crystals allow. A relaxation has settled once its forces are under 0.12 eV/Å and the next step promises under 0.03 eV, or once they are under 0.35 eV/Å and two steps have gained under 0.03 eV.", "check_against_measurements": {"summary": "This method failed its comparison with measurements on such contacts. Against published electron barriers of 28 contacts on ZnO and β-Ga₂O₃, it was 0.57 eV off (root mean square), and 0.28 eV too low on average. The difference between two contacts was 0.75 eV off, which is worse than the 0.25 eV of predicting none, as it makes barriers vary with the metal far more than measured ones do. Compounds and interface energies are unchecked. That comparison came before the search was made to favour stoichiometric faces, and a rerun of most of its cases was still worse than predicting none. The calculated gaps of ZnO and β-Ga₂O₃ are only 2.50 and 4.19 eV, against a measured 3.35 (as quoted in Allen's thesis, University of Canterbury, 2008) and 4.88 (as quoted by Mock et al., Physical Review B 96, 245205, 2017), so hole barriers are probably too low. So these values are this method's, and aren't known to be a real contact's.", "properties": {}}, "notes": ["every interface is clean and at 0 K; the search lets the outer 3 to 4 Å of each crystal mix, which for a reactive metal can take up most or all of the contact, as that may be only 11 Å thick", "the search is short and can miss the lowest arrangement, and the barriers have no image lowering or band bending", "the k-mesh is shifted to leave out the zone's centre, so states at a band's very edge aren't sampled; a negative barrier means that the Fermi level lies in the band, and its size is rough", "in choosing the cells, any more or less O than a stoichiometric face has was priced at whichever end of the semiconductor's range of chemical potentials favours it least"], "caution": "Some of these results are doubtful; see the notes after them.", "electron_barrier_eV": 0.39, "hole_barrier_eV": 3.79, "hse06_band_gap_eV": 4.19, "interface_energy_J_per_m2": 1.49, "interface_energy_with_no_reservoir_J_per_m2": 1.91, "values_are": "means over the cells", "cells_without_a_result": 0, "barrier_standard_error_eV": 0.17, "barrier_standard_error_is": "from these cells' scatter", "chemical_potentials_against_the_elements_eV": {"Ga": -2.61, "O": -1.74, "Nb": -0.41, "Zn": -0.14}, "cells": [{"contact_face": "(111)", "contact_strains_percent": [5.3, -4.6], "area_angstrom2": 52.9, "formula": "Ga46Nb8O71Zn35", "electron_barrier_eV": 0.73, "hole_barrier_eV": 3.46, "interface_energy_J_per_m2": 1.12, "rough_electron_barriers_at_the_semiconductors_upper_and_lower_faces_from_the_field_in_its_middle_eV": [1.11, 0.34], "k_mesh": [6, 4, 1], "largest_force_eV_per_angstrom": 0.116, "relaxation_settled": true, "thickest_mixed_layer_angstrom": 0.0, "contact_atoms": 43, "contact_atoms_over_3.6_angstrom_from_the_semiconductors": 32, "structure_from_the_learned_potential": {"lattice_angstrom": [[0.0, 5.808, 0.0], [-9.115, 0.0, 0.0], [-4.417, 1.625, 37.016]], "species": ["Zn", "Zn", "Nb", "Nb", "Zn", "Zn", "Zn", "Zn", "Zn", "Zn", "Zn", "Zn", "Zn", "Zn", "O", "O", "O", "O", "O", "Ga", "Ga", "Ga", "Ga", "Ga", "O", "O", "O", "O", "O", "O", "Ga", "Ga", "Ga", "Ga", "Ga", "Ga", "O", "O", "O", "O", "O", "O", "O", "O", "O", "O", "O", "O", "Ga", "Ga", "Ga", "Ga", "Ga", "Ga", "O", "O", "O", "O", "O", "O", "Ga", "Ga", "Ga", "Ga", "Ga", "Ga", "O", "O", "O", "O", "O", "O", "O", "O", "O", "O", "O", "O", "Ga", "Ga", "Ga", "Ga", "Ga", "Ga", "O", "O", "O", "O", "O", "O", "Ga", "Ga", "Ga", "Ga", "Ga", "Ga", "O", "O", "O", "O", "O", "O", "O", "O", "O", "O", "O", "O", "Ga", "Ga", "Ga", "Ga", "Ga", "Ga", "O", "O", "O", "O", "O", "O", "Ga", "Ga", "Ga", "Ga", "Ga", "O", "O", "O", "O", "O", "O", "Zn", "Zn", "Zn", "Zn", "Zn", "Zn", "Zn", "Zn", "Zn", "Nb", "Zn", "Zn", "Nb", "Zn", "Zn", "Zn", "Zn", "Nb", "Nb", "Zn", "Zn", "Zn", "Zn", "Zn", "Zn", "Nb", "Nb", "Zn", "Zn"], "cartesian_positions_angstrom": [[-1.633, 1.397, -15.213], [-1.635, 4.499, -15.222], [-8.454, 0.043, -15.257], [-3.849, 2.949, -15.232], [-3.942, 0.046, -15.144], [-6.169, 1.53, -15.145], [-6.165, 4.369, -15.133], [-8.511, 2.949, -15.111], [-2.039, 2.952, -13.22], [-7.809, 1.349, -13.113], [-7.803, 4.554, -13.105], [-4.435, 1.598, -13.081], [-4.434, 4.298, -13.074], [-1.077, 0.044, -12.924], [-1.55, 2.956, -11.314], [-7.879, 1.518, -11.202], [-4.257, 1.475, -11.18], [-7.878, 4.383, -11.19], [-4.257, 4.421, -11.168], [-8.899, 2.949, -10.65], [-3.309, 2.946, -10.589], [-1.518, 0.05, -10.328], [-7.651, 0.052, -10.058], [-4.518, 0.049, -10.02], [-6.093, 0.051, -9.108], [-0.092, 0.064, -9.076], [-2.94, 0.061, -9.072], [-6.062, 2.898, -8.894], [-9.099, 2.918, -8.839], [-3.062, 2.917, -8.797], [-7.507, 2.948, -7.834], [-4.65, 2.952, -7.79], [-1.51, 2.951, -7.779], [-0.008, -0.034, -7.067], [-3.023, -0.033, -7.062], [-6.085, -0.026, -7.059], [-7.605, 4.587, -7.027], [-4.552, 4.603, -7.02], [-1.515, 4.563, -6.965], [-7.606, 1.343, -6.901], [-1.515, 1.348, -6.888], [-4.55, 1.336, -6.89], [-3.034, 0.157, -5.064], [0.001, 0.157, -5.066], [-6.08, 0.156, -5.065], [-3.038, 2.77, -4.931], [0.0, 2.77, -4.931], [-6.076, 2.77, -4.931], [-1.519, 1.561, -4.864], [-7.596, 1.561, -4.864], [-4.557, 1.561, -4.864], [-3.038, 4.38, -4.054], [0.0, 4.38, -4.054], [-6.076, 4.38, -4.054], [-1.519, 4.423, -3.02], [-7.596, 4.423, -3.02], [-4.557, 4.423, -3.02], [-1.519, 1.426, -2.931], [-7.596, 1.426, -2.931], [-4.557, 1.426, -2.931], [0.0, 1.469, -1.897], [-6.076, 1.469, -1.897], [-3.038, 1.469, -1.897], [-1.519, 4.288, -1.087], [-7.596, 4.288, -1.087], [-4.557, 4.288, -1.087], [0.0, 3.079, -1.02], [-6.076, 3.079, -1.02], [-3.038, 3.079, -1.02], [0.0, 5.69, -0.913], [-6.076, 5.69, -0.913], [-3.038, 5.69, -0.913], [-1.519, 4.504, 0.913], [-7.596, 4.504, 0.913], [-4.557, 4.504, 0.913], [-1.519, 1.308, 1.02], [-7.596, 1.308, 1.02], [-4.557, 1.308, 1.02], [0.0, 0.099, 1.087], [-6.076, 0.099, 1.087], [-3.038, 0.099, 1.087], [-1.519, 2.918, 1.897], [-7.596, 2.918, 1.897], [-4.557, 2.918, 1.897], [0.0, 2.961, 2.931], [-6.076, 2.961, 2.931], [-3.038, 2.961, 2.931], [0.0, 5.772, 3.02], [-6.076, 5.772, 3.02], [-3.038, 5.772, 3.02], [-7.596, 0.006, 4.054], [-4.557, 0.006, 4.054], [-1.519, 0.006, 4.054], [0.0, 2.826, 4.864], [-6.076, 2.826, 4.864], [-3.038, 2.826, 4.864], [-7.596, 1.616, 4.931], [-4.557, 1.616, 4.931], [-1.519, 1.616, 4.931], [-7.598, 4.23, 5.056], [-4.557, 4.232, 5.058], [-1.518, 4.233, 5.057], [-9.109, 3.043, 6.881], [-3.044, 3.052, 6.89], [-6.075, 3.043, 6.89], [-9.106, 5.612, 7.004], [-6.073, 5.624, 7.003], [-3.054, 5.625, 7.022], [-1.538, 4.436, 7.031], [-7.575, 4.422, 7.049], [-4.567, 4.424, 7.07], [-9.107, 1.442, 7.779], [-5.991, 1.44, 7.857], [-3.118, 1.454, 7.859], [-1.521, 1.492, 8.828], [-7.582, 1.466, 8.839], [-4.556, 1.511, 8.92], [-1.522, 4.329, 8.994], [-7.578, 4.28, 9.043], [-4.594, 4.349, 9.171], [-0.01, 4.386, 10.01], [-3.013, 4.363, 10.068], [-6.114, 4.244, 10.175], [-1.541, 1.427, 10.67], [-7.58, 1.377, 10.676], [-0.017, 0.227, 10.928], [-9.113, 2.774, 11.08], [-2.686, 2.891, 11.17], [-2.754, 0.02, 11.191], [-6.363, 2.723, 11.272], [-6.465, 5.706, 11.333], [-5.496, 2.08, 12.848], [-3.452, 0.278, 12.919], [-7.36, 5.216, 12.964], [-9.066, 3.332, 12.969], [-3.07, 2.919, 12.999], [-8.504, 1.594, 14.97], [-3.962, 4.578, 14.987], [-1.649, 0.249, 15.015], [-1.644, 3.08, 15.069], [-4.004, 1.674, 15.08], [-6.235, 0.18, 15.097], [-6.272, 3.185, 15.081], [-8.53, 4.558, 15.198], [-6.924, 4.572, 17.383], [-2.381, 1.66, 17.322], [-0.123, 0.242, 17.366], [-4.673, 3.142, 17.318], [-6.965, 1.672, 17.294], [-2.381, 4.569, 17.296], [-0.121, 3.09, 17.371], [-4.669, 0.202, 17.329], [-5.353, 1.668, 19.507], [-0.811, 4.57, 19.576], [-7.623, 3.093, 19.563], [-3.064, 0.19, 19.551], [-5.336, 4.571, 19.616], [-0.814, 1.665, 19.612], [-7.622, 0.243, 19.562], [-3.064, 3.141, 19.544]]}, "structure_relaxed_in_r2scan": {"lattice_angstrom": [[0.0, 5.808, 0.0], [-9.115, 0.0, 0.0], [-4.497, 1.642, 36.971]], "species": ["Zn", "Zn", "Nb", "Nb", "Zn", "Zn", "Zn", "Zn", "Zn", "Zn", "Zn", "Zn", "Zn", "Zn", "O", "O", "O", "O", "O", "Ga", "Ga", "Ga", "Ga", "Ga", "O", "O", "O", "O", "O", "O", "Ga", "Ga", "Ga", "Ga", "Ga", "Ga", "O", "O", "O", "O", "O", "O", "O", "O", "O", "O", "O", "O", "Ga", "Ga", "Ga", "Ga", "Ga", "Ga", "O", "O", "O", "O", "O", "O", "Ga", "Ga", "Ga", "Ga", "Ga", "Ga", "O", "O", "O", "O", "O", "O", "O", "O", "O", "O", "O", "O", "Ga", "Ga", "Ga", "Ga", "Ga", "Ga", "O", "O", "O", "O", "O", "O", "Ga", "Ga", "Ga", "Ga", "Ga", "Ga", "O", "O", "O", "O", "O", "O", "O", "O", "O", "O", "O", "O", "Ga", "Ga", "Ga", "Ga", "Ga", "Ga", "O", "O", "O", "O", "O", "O", "Ga", "Ga", "Ga", "Ga", "Ga", "O", "O", "O", "O", "O", "O", "Zn", "Zn", "Zn", "Zn", "Zn", "Zn", "Zn", "Zn", "Zn", "Nb", "Zn", "Zn", "Nb", "Zn", "Zn", "Zn", "Zn", "Nb", "Nb", "Zn", "Zn", "Zn", "Zn", "Zn", "Zn", "Nb", "Nb", "Zn", "Zn"], "cartesian_positions_angstrom": [[-1.646, 1.403, -15.196], [-1.652, 4.492, -15.215], [-8.478, 0.04, -15.19], [-3.862, 2.947, -15.187], [-3.955, 0.041, -15.088], [-6.18, 1.527, -15.159], [-6.175, 4.366, -15.14], [-8.546, 2.947, -15.042], [-2.036, 2.953, -13.219], [-7.768, 1.367, -13.087], [-7.766, 4.537, -13.078], [-4.47, 1.583, -13.066], [-4.479, 4.307, -13.059], [-1.014, 0.044, -12.959], [-1.551, 2.95, -11.274], [-7.859, 1.523, -11.156], [-4.28, 1.48, -11.139], [-7.862, 4.381, -11.143], [-4.282, 4.41, -11.126], [-8.896, 2.949, -10.646], [-3.317, 2.944, -10.594], [-1.519, 0.053, -10.332], [-7.647, 0.052, -10.036], [-4.516, 0.046, -10.007], [-6.089, 0.053, -9.063], [-0.089, 0.065, -9.042], [-2.938, 0.062, -9.04], [-6.067, 2.905, -8.861], [-9.102, 2.923, -8.818], [-3.063, 2.922, -8.783], [-7.518, 2.953, -7.821], [-4.642, 2.955, -7.783], [-1.515, 2.953, -7.781], [-0.011, -0.038, -7.072], [-3.02, -0.037, -7.068], [-6.083, -0.03, -7.062], [-7.605, 4.584, -6.985], [-4.551, 4.596, -6.979], [-1.516, 4.557, -6.934], [-7.606, 1.343, -6.874], [-1.517, 1.351, -6.865], [-4.549, 1.338, -6.865], [-3.033, 0.164, -5.04], [-0.002, 0.164, -5.041], [-6.08, 0.164, -5.039], [-3.038, 2.77, -4.931], [0.0, 2.77, -4.931], [-6.076, 2.77, -4.931], [-1.519, 1.561, -4.864], [-7.596, 1.561, -4.864], [-4.557, 1.561, -4.864], [-3.038, 4.38, -4.054], [0.0, 4.38, -4.054], [-6.076, 4.38, -4.054], [-1.519, 4.423, -3.02], [-7.596, 4.423, -3.02], [-4.557, 4.423, -3.02], [-1.519, 1.426, -2.931], [-7.596, 1.426, -2.931], [-4.557, 1.426, -2.931], [0.0, 1.469, -1.897], [-6.076, 1.469, -1.897], [-3.038, 1.469, -1.897], [-1.519, 4.288, -1.087], [-7.596, 4.288, -1.087], [-4.557, 4.288, -1.087], [0.0, 3.079, -1.02], [-6.076, 3.079, -1.02], [-3.038, 3.079, -1.02], [0.0, 5.69, -0.913], [-6.076, 5.69, -0.913], [-3.038, 5.69, -0.913], [-1.519, 4.504, 0.913], [-7.596, 4.504, 0.913], [-4.557, 4.504, 0.913], [-1.519, 1.308, 1.02], [-7.596, 1.308, 1.02], [-4.557, 1.308, 1.02], [0.0, 0.099, 1.087], [-6.076, 0.099, 1.087], [-3.038, 0.099, 1.087], [-1.519, 2.918, 1.897], [-7.596, 2.918, 1.897], [-4.557, 2.918, 1.897], [0.0, 2.961, 2.931], [-6.076, 2.961, 2.931], [-3.038, 2.961, 2.931], [0.0, 5.772, 3.02], [-6.076, 5.772, 3.02], [-3.038, 5.772, 3.02], [-7.596, 0.006, 4.054], [-4.557, 0.006, 4.054], [-1.519, 0.006, 4.054], [0.0, 2.826, 4.864], [-6.076, 2.826, 4.864], [-3.038, 2.826, 4.864], [-7.596, 1.616, 4.931], [-4.557, 1.616, 4.931], [-1.519, 1.616, 4.931], [-7.597, 4.221, 5.028], [-4.558, 4.222, 5.03], [-1.517, 4.224, 5.029], [-9.108, 3.038, 6.855], [-3.044, 3.051, 6.865], [-6.077, 3.04, 6.867], [-9.104, 5.62, 6.953], [-6.076, 5.62, 6.97], [-3.052, 5.624, 6.982], [-1.531, 4.435, 7.033], [-7.579, 4.419, 7.056], [-4.566, 4.422, 7.086], [-9.106, 1.434, 7.779], [-6.001, 1.431, 7.848], [-3.112, 1.447, 7.846], [-1.523, 1.498, 8.799], [-7.581, 1.457, 8.82], [-4.557, 1.493, 8.888], [-1.513, 4.336, 8.966], [-7.585, 4.272, 9.014], [-4.593, 4.337, 9.133], [-0.009, 4.375, 10.018], [-3.006, 4.366, 10.053], [-6.119, 4.225, 10.159], [-1.542, 1.43, 10.659], [-7.58, 1.364, 10.677], [-0.025, 0.234, 10.87], [-9.107, 2.774, 11.063], [-2.687, 2.89, 11.127], [-2.762, 0.035, 11.144], [-6.345, 2.696, 11.232], [-6.482, 5.68, 11.295], [-5.467, 2.071, 12.838], [-3.46, 0.295, 12.894], [-7.319, 5.179, 12.978], [-9.11, 3.358, 12.979], [-3.039, 2.947, 12.984], [-8.439, 1.587, 14.907], [-3.898, 4.583, 14.94], [-1.62, 0.289, 14.952], [-1.613, 3.061, 15.053], [-3.977, 1.682, 15.046], [-6.197, 0.169, 15.091], [-6.24, 3.209, 15.04], [-8.508, 4.571, 15.192], [-6.938, 4.583, 17.374], [-2.406, 1.679, 17.312], [-0.123, 0.265, 17.332], [-4.67, 3.164, 17.286], [-6.948, 1.687, 17.308], [-2.38, 4.586, 17.287], [-0.116, 3.102, 17.356], [-4.66, 0.217, 17.302], [-5.36, 1.684, 19.496], [-0.824, 4.584, 19.548], [-7.643, 3.102, 19.562], [-3.076, 0.199, 19.554], [-5.352, 4.589, 19.58], [-0.821, 1.678, 19.566], [-7.654, 0.25, 19.547], [-3.089, 3.148, 19.542]]}}, {"contact_face": "(110)", "contact_strains_percent": [5.3, 3.8], "area_angstrom2": 70.6, "formula": "Ga64Nb12O97Zn47", "electron_barrier_eV": 0.25, "hole_barrier_eV": 3.93, "interface_energy_J_per_m2": 1.37, "rough_electron_barriers_at_the_semiconductors_upper_and_lower_faces_from_the_field_in_its_middle_eV": [-0.06, 0.56], "k_mesh": [6, 2, 1], "largest_force_eV_per_angstrom": 0.041, "relaxation_settled": true, "thickest_mixed_layer_angstrom": 0.0, "contact_atoms": 59, "contact_atoms_over_3.6_angstrom_from_the_semiconductors": 42, "structure_from_the_learned_potential": {"lattice_angstrom": [[0.0, 5.808, 0.0], [-12.153, 0.0, 0.0], [-4.935, 2.312, 38.551]], "species": ["Nb", "Nb", "Nb", "Zn", "Zn", "Zn", "Zn", "Zn", "Zn", "Zn", "Zn", "Zn", "Zn", "Zn", "Zn", "Ga", "O", "O", "O", "O", "O", "O", "O", "O", "Ga", "Ga", "Ga", "Ga", "Ga", "Ga", "Ga", "O", "O", "O", "O", "O", "O", "O", "O", "Ga", "Ga", "Ga", "Ga", "Ga", "Ga", "Ga", "Ga", "O", "O", "O", "O", "O", "O", "O", "O", "O", "O", "O", "O", "O", "O", "O", "O", "Ga", "Ga", "Ga", "Ga", "Ga", "Ga", "Ga", "Ga", "O", "O", "O", "O", "O", "O", "O", "O", "Ga", "Ga", "Ga", "Ga", "Ga", "Ga", "Ga", "Ga", "O", "O", "O", "O", "O", "O", "O", "O", "O", "O", "O", "O", "O", "O", "O", "O", "Ga", "Ga", "Ga", "Ga", "Ga", "Ga", "Ga", "Ga", "O", "O", "O", "O", "O", "O", "O", "O", "Ga", "Ga", "Ga", "Ga", "Ga", "Ga", "Ga", "Ga", "O", "O", "O", "O", "O", "O", "O", "O", "O", "O", "O", "O", "O", "O", "O", "O", "Ga", "Ga", "Ga", "Ga", "Ga", "Ga", "Ga", "Ga", "O", "O", "O", "O", "O", "O", "O", "O", "Ga", "Ga", "Ga", "Ga", "Ga", "Ga", "Ga", "Ga", "O", "O", "O", "O", "O", "O", "O", "O", "O", "Zn", "Zn", "Zn", "Zn", "Zn", "Zn", "Zn", "Zn", "Zn", "Zn", "Nb", "Zn", "Nb", "Nb", "Zn", "Zn", "Zn", "Zn", "Zn", "Zn", "Nb", "Nb", "Nb", "Zn", "Zn", "Zn", "Zn", "Zn", "Zn", "Zn", "Zn", "Zn", "Nb", "Nb", "Nb", "Zn", "Zn", "Zn", "Zn", "Zn", "Zn", "Zn", "Zn", "Zn"], "cartesian_positions_angstrom": [[-10.758, 4.931, -15.521], [-6.725, 4.936, -15.449], [-2.639, 4.939, -15.427], [-10.726, 1.991, -15.245], [-6.695, 2.033, -15.138], [-2.718, 2.012, -15.115], [-0.57, 3.362, -14.373], [-0.598, 0.615, -14.244], [-4.681, 3.585, -14.178], [-8.762, 0.499, -14.211], [-4.687, 0.482, -14.136], [-8.825, 3.376, -13.934], [-10.833, 4.763, -12.984], [-6.869, 4.816, -12.925], [-2.287, 4.712, -12.914], [-9.058, 2.654, -11.354], [-10.99, 4.371, -11.114], [-7.261, 4.322, -11.099], [-1.668, 4.271, -11.069], [-10.74, 1.629, -11.079], [-7.448, 1.579, -11.046], [-4.525, 1.571, -11.032], [-1.546, 1.687, -11.01], [-4.5, 4.127, -11.003], [-12.18, 2.886, -10.73], [-6.011, 2.837, -10.698], [-3.08, 2.836, -10.654], [-1.54, 0.063, -10.031], [-4.551, -0.049, -10.059], [-10.682, 0.072, -10.043], [-7.546, 0.019, -10.016], [-9.122, 5.814, -9.103], [-0.038, 0.091, -9.005], [-3.048, 0.046, -9.006], [-6.033, 0.045, -8.989], [-9.109, 2.894, -9.112], [-12.175, 2.95, -8.878], [-6.054, 2.896, -8.843], [-3.034, 2.903, -8.796], [-7.671, 2.918, -7.936], [-10.557, 2.932, -7.952], [-1.498, 2.942, -7.76], [-4.569, 2.93, -7.75], [-9.117, 5.759, -7.065], [-12.132, 5.755, -7.038], [-3.041, 5.756, -7.023], [-6.097, 5.738, -7.036], [-10.617, 4.54, -7.069], [-7.622, 4.532, -7.063], [-1.511, 4.567, -6.964], [-4.558, 4.554, -6.95], [-10.615, 1.356, -6.95], [-7.622, 1.342, -6.939], [-1.512, 1.334, -6.877], [-4.556, 1.323, -6.866], [-3.032, 0.158, -5.052], [0.028, 0.154, -5.074], [-9.119, 0.151, -5.08], [-6.104, 0.151, -5.073], [-3.038, 2.77, -4.931], [0.0, 2.77, -4.931], [-9.115, 2.77, -4.931], [-6.076, 2.77, -4.931], [-1.519, 1.561, -4.864], [-10.634, 1.561, -4.864], [-7.596, 1.561, -4.864], [-4.557, 1.561, -4.864], [-3.038, 4.38, -4.054], [0.0, 4.38, -4.054], [-9.115, 4.38, -4.054], [-6.076, 4.38, -4.054], [-1.519, 4.423, -3.02], [-10.634, 4.423, -3.02], [-7.596, 4.423, -3.02], [-4.557, 4.423, -3.02], [-1.519, 1.426, -2.931], [-10.634, 1.426, -2.931], [-7.596, 1.426, -2.931], [-4.557, 1.426, -2.931], [0.0, 1.469, -1.897], [-9.115, 1.469, -1.897], [-6.076, 1.469, -1.897], [-3.038, 1.469, -1.897], [-1.519, 4.288, -1.087], [-10.634, 4.288, -1.087], [-7.596, 4.288, -1.087], [-4.557, 4.288, -1.087], [0.0, 3.079, -1.02], [-9.115, 3.079, -1.02], [-6.076, 3.079, -1.02], [-3.038, 3.079, -1.02], [0.0, 5.69, -0.913], [-9.115, 5.69, -0.913], [-6.076, 5.69, -0.913], [-3.038, 5.69, -0.913], [-1.519, 4.504, 0.913], [-10.634, 4.504, 0.913], [-7.596, 4.504, 0.913], [-4.557, 4.504, 0.913], [-1.519, 1.308, 1.02], [-10.634, 1.308, 1.02], [-7.596, 1.308, 1.02], [-4.557, 1.308, 1.02], [0.0, 0.099, 1.087], [-9.115, 0.099, 1.087], [-6.076, 0.099, 1.087], [-3.038, 0.099, 1.087], [-1.519, 2.918, 1.897], [-10.634, 2.918, 1.897], [-7.596, 2.918, 1.897], [-4.557, 2.918, 1.897], [0.0, 2.961, 2.931], [-9.115, 2.961, 2.931], [-6.076, 2.961, 2.931], [-3.038, 2.961, 2.931], [0.0, 5.772, 3.02], [-9.115, 5.772, 3.02], [-6.076, 5.772, 3.02], [-3.038, 5.772, 3.02], [-10.634, 0.006, 4.054], [-7.596, 0.006, 4.054], [-4.557, 0.006, 4.054], [-1.519, 0.006, 4.054], [0.0, 2.826, 4.864], [-9.115, 2.826, 4.864], [-6.076, 2.826, 4.864], [-3.038, 2.826, 4.864], [-10.634, 1.616, 4.931], [-7.596, 1.616, 4.931], [-4.557, 1.616, 4.931], [-1.519, 1.616, 4.931], [-10.642, 4.236, 5.086], [-7.594, 4.233, 5.078], [-4.548, 4.235, 5.086], [-1.519, 4.236, 5.084], [-9.108, 3.047, 6.909], [-6.084, 3.047, 6.907], [-3.032, 3.043, 6.926], [-0.005, 3.042, 6.925], [-9.106, 5.636, 7.014], [-6.087, 5.637, 7.013], [-3.036, 5.625, 7.059], [-0.003, 5.626, 7.058], [-4.572, 4.436, 7.048], [-1.519, 4.426, 7.046], [-10.622, 4.436, 7.05], [-7.596, 4.43, 7.058], [-9.102, 1.45, 7.82], [-6.09, 1.451, 7.818], [-3.027, 1.451, 7.846], [-0.01, 1.451, 7.847], [-4.569, 1.476, 8.874], [-10.623, 1.477, 8.876], [-7.596, 1.48, 8.903], [-1.519, 1.473, 8.946], [-4.61, 4.322, 9.036], [-10.584, 4.322, 9.038], [-1.518, 4.318, 9.057], [-7.596, 4.329, 9.079], [-3.075, 4.351, 10.01], [-12.116, 4.355, 10.015], [-6.093, 4.351, 10.127], [-9.099, 4.349, 10.127], [-4.621, 1.455, 10.733], [-10.573, 1.453, 10.736], [-7.596, 1.453, 10.786], [-1.519, 1.455, 10.832], [-12.074, 0.144, 11.01], [-3.121, 0.141, 11.005], [-12.074, 2.761, 11.025], [-6.088, 0.175, 11.079], [-3.121, 2.758, 11.022], [-6.088, 2.725, 11.098], [-9.103, 0.175, 11.078], [-9.104, 2.723, 11.097], [-1.525, 1.447, 12.73], [-2.942, 5.702, 13.091], [-2.919, 3.01, 13.103], [-0.104, 3.01, 13.106], [-0.13, 5.711, 13.119], [-9.455, 2.997, 13.786], [-9.458, 5.717, 13.788], [-5.73, 5.719, 13.777], [-5.734, 2.996, 13.776], [-7.593, 1.455, 14.892], [-11.405, 1.456, 15.014], [-3.754, 4.36, 15.161], [-3.776, 1.455, 14.999], [-7.597, 4.359, 15.216], [-11.438, 4.358, 15.173], [-5.631, 5.848, 16.492], [-9.559, 5.838, 16.513], [-1.512, 5.761, 16.236], [-5.626, 2.881, 16.507], [-9.561, 2.884, 16.52], [-1.513, 2.958, 16.241], [-7.599, 1.458, 17.768], [-11.678, 1.453, 17.67], [-3.499, 1.453, 17.648], [-7.592, 4.36, 17.888], [-11.658, 4.358, 17.857], [-3.509, 4.356, 17.837], [-5.546, 2.899, 19.125], [-9.638, 2.901, 19.15], [-1.506, 2.914, 19.06], [-5.547, 5.805, 19.097], [-9.638, 5.812, 19.142], [-1.506, 5.801, 19.092], [-7.602, 4.362, 20.546], [-11.652, 4.352, 20.547], [-3.522, 4.355, 20.511], [-7.606, 1.458, 20.429], [-11.653, 1.444, 20.386], [-3.509, 1.446, 20.343], [-5.566, 5.854, 21.677], [-9.619, 5.808, 21.785], [-1.506, 5.737, 21.883], [-5.566, 2.916, 21.746], [-9.621, 2.924, 21.809], [-1.508, 2.873, 21.743]]}, "structure_relaxed_in_r2scan": {"lattice_angstrom": [[0.0, 5.808, 0.0], [-12.153, 0.0, 0.0], [-4.926, 2.345, 38.669]], "species": ["Nb", "Nb", "Nb", "Zn", "Zn", "Zn", "Zn", "Zn", "Zn", "Zn", "Zn", "Zn", "Zn", "Zn", "Zn", "Ga", "O", "O", "O", "O", "O", "O", "O", "O", "Ga", "Ga", "Ga", "Ga", "Ga", "Ga", "Ga", "O", "O", "O", "O", "O", "O", "O", "O", "Ga", "Ga", "Ga", "Ga", "Ga", "Ga", "Ga", "Ga", "O", "O", "O", "O", "O", "O", "O", "O", "O", "O", "O", "O", "O", "O", "O", "O", "Ga", "Ga", "Ga", "Ga", "Ga", "Ga", "Ga", "Ga", "O", "O", "O", "O", "O", "O", "O", "O", "Ga", "Ga", "Ga", "Ga", "Ga", "Ga", "Ga", "Ga", "O", "O", "O", "O", "O", "O", "O", "O", "O", "O", "O", "O", "O", "O", "O", "O", "Ga", "Ga", "Ga", "Ga", "Ga", "Ga", "Ga", "Ga", "O", "O", "O", "O", "O", "O", "O", "O", "Ga", "Ga", "Ga", "Ga", "Ga", "Ga", "Ga", "Ga", "O", "O", "O", "O", "O", "O", "O", "O", "O", "O", "O", "O", "O", "O", "O", "O", "Ga", "Ga", "Ga", "Ga", "Ga", "Ga", "Ga", "Ga", "O", "O", "O", "O", "O", "O", "O", "O", "Ga", "Ga", "Ga", "Ga", "Ga", "Ga", "Ga", "Ga", "O", "O", "O", "O", "O", "O", "O", "O", "O", "Zn", "Zn", "Zn", "Zn", "Zn", "Zn", "Zn", "Zn", "Zn", "Zn", "Nb", "Zn", "Nb", "Nb", "Zn", "Zn", "Zn", "Zn", "Zn", "Zn", "Nb", "Nb", "Nb", "Zn", "Zn", "Zn", "Zn", "Zn", "Zn", "Zn", "Zn", "Zn", "Nb", "Nb", "Nb", "Zn", "Zn", "Zn", "Zn", "Zn", "Zn", "Zn", "Zn", "Zn"], "cartesian_positions_angstrom": [[-10.767, 4.922, -15.58], [-6.725, 4.909, -15.514], [-2.66, 4.91, -15.483], [-10.763, 1.995, -15.351], [-6.692, 2.011, -15.265], [-2.713, 1.999, -15.219], [-0.591, 3.382, -14.427], [-0.61, 0.553, -14.338], [-4.698, 3.541, -14.258], [-8.766, 0.457, -14.31], [-4.7, 0.474, -14.239], [-8.8, 3.472, -14.16], [-10.861, 4.76, -13.056], [-6.824, 4.837, -12.992], [-2.357, 4.742, -12.968], [-9.037, 2.374, -11.881], [-11.049, 4.393, -11.164], [-7.214, 4.37, -11.147], [-1.713, 4.321, -11.085], [-10.694, 1.607, -11.077], [-7.465, 1.594, -11.034], [-4.531, 1.631, -10.946], [-1.518, 1.737, -10.945], [-4.508, 4.161, -10.919], [-12.111, 2.877, -10.73], [-6.046, 2.891, -10.686], [-3.068, 2.895, -10.658], [-1.535, 0.078, -10.046], [-4.558, -0.005, -10.038], [-10.671, 0.038, -10.056], [-7.552, 0.016, -10.037], [-9.119, 5.788, -9.074], [-0.029, 0.089, -8.993], [-3.037, 0.069, -8.983], [-6.054, 0.061, -8.96], [-9.111, 2.882, -8.912], [-12.148, 2.963, -8.854], [-6.074, 2.916, -8.808], [-3.026, 2.927, -8.777], [-7.662, 2.934, -7.861], [-10.565, 2.946, -7.874], [-1.487, 2.954, -7.775], [-4.568, 2.946, -7.766], [-9.114, 5.753, -7.068], [-12.137, 5.765, -7.039], [-3.036, 5.762, -7.037], [-6.09, 5.749, -7.031], [-10.635, 4.558, -6.975], [-7.602, 4.548, -6.96], [-1.509, 4.569, -6.931], [-4.552, 4.561, -6.92], [-10.638, 1.344, -6.88], [-7.6, 1.332, -6.868], [-1.509, 1.347, -6.855], [-4.55, 1.339, -6.846], [-3.032, 0.166, -5.025], [0.004, 0.166, -5.025], [-9.12, 0.163, -5.032], [-6.078, 0.165, -5.024], [-3.038, 2.77, -4.931], [0.0, 2.77, -4.931], [-9.115, 2.77, -4.931], [-6.076, 2.77, -4.931], [-1.519, 1.561, -4.864], [-10.634, 1.561, -4.864], [-7.596, 1.561, -4.864], [-4.557, 1.561, -4.864], [-3.038, 4.38, -4.054], [0.0, 4.38, -4.054], [-9.115, 4.38, -4.054], [-6.076, 4.38, -4.054], [-1.519, 4.423, -3.02], [-10.634, 4.423, -3.02], [-7.596, 4.423, -3.02], [-4.557, 4.423, -3.02], [-1.519, 1.426, -2.931], [-10.634, 1.426, -2.931], [-7.596, 1.426, -2.931], [-4.557, 1.426, -2.931], [0.0, 1.469, -1.897], [-9.115, 1.469, -1.897], [-6.076, 1.469, -1.897], [-3.038, 1.469, -1.897], [-1.519, 4.288, -1.087], [-10.634, 4.288, -1.087], [-7.596, 4.288, -1.087], [-4.557, 4.288, -1.087], [0.0, 3.079, -1.02], [-9.115, 3.079, -1.02], [-6.076, 3.079, -1.02], [-3.038, 3.079, -1.02], [0.0, 5.69, -0.913], [-9.115, 5.69, -0.913], [-6.076, 5.69, -0.913], [-3.038, 5.69, -0.913], [-1.519, 4.504, 0.913], [-10.634, 4.504, 0.913], [-7.596, 4.504, 0.913], [-4.557, 4.504, 0.913], [-1.519, 1.308, 1.02], [-10.634, 1.308, 1.02], [-7.596, 1.308, 1.02], [-4.557, 1.308, 1.02], [0.0, 0.099, 1.087], [-9.115, 0.099, 1.087], [-6.076, 0.099, 1.087], [-3.038, 0.099, 1.087], [-1.519, 2.918, 1.897], [-10.634, 2.918, 1.897], [-7.596, 2.918, 1.897], [-4.557, 2.918, 1.897], [0.0, 2.961, 2.931], [-9.115, 2.961, 2.931], [-6.076, 2.961, 2.931], [-3.038, 2.961, 2.931], [0.0, 5.772, 3.02], [-9.115, 5.772, 3.02], [-6.076, 5.772, 3.02], [-3.038, 5.772, 3.02], [-10.634, 0.006, 4.054], [-7.596, 0.006, 4.054], [-4.557, 0.006, 4.054], [-1.519, 0.006, 4.054], [0.0, 2.826, 4.864], [-9.115, 2.826, 4.864], [-6.076, 2.826, 4.864], [-3.038, 2.826, 4.864], [-10.634, 1.616, 4.931], [-7.596, 1.616, 4.931], [-4.557, 1.616, 4.931], [-1.519, 1.616, 4.931], [-10.641, 4.226, 5.046], [-7.596, 4.224, 5.038], [-4.55, 4.226, 5.046], [-1.519, 4.226, 5.045], [-9.109, 3.046, 6.865], [-6.081, 3.046, 6.865], [-3.03, 3.041, 6.881], [-0.007, 3.041, 6.88], [-9.106, 5.646, 6.946], [-6.084, 5.646, 6.946], [-3.033, 5.637, 6.985], [-0.004, 5.637, 6.984], [-4.569, 4.443, 7.046], [-1.518, 4.431, 7.048], [-10.621, 4.443, 7.047], [-7.595, 4.438, 7.056], [-9.101, 1.447, 7.81], [-6.089, 1.447, 7.81], [-3.025, 1.446, 7.834], [-0.011, 1.446, 7.834], [-4.564, 1.476, 8.83], [-10.626, 1.476, 8.83], [-7.595, 1.477, 8.859], [-1.518, 1.474, 8.904], [-4.599, 4.33, 8.988], [-10.591, 4.33, 8.989], [-1.518, 4.328, 9.017], [-7.595, 4.334, 9.015], [-3.074, 4.349, 10.003], [-12.115, 4.35, 10.006], [-6.094, 4.347, 10.092], [-9.096, 4.346, 10.092], [-4.618, 1.451, 10.718], [-10.572, 1.45, 10.718], [-7.595, 1.449, 10.788], [-1.516, 1.451, 10.823], [-12.076, 0.151, 10.947], [-3.112, 0.151, 10.945], [-12.075, 2.75, 10.966], [-6.085, 0.18, 10.979], [-3.113, 2.749, 10.964], [-6.085, 2.716, 11.0], [-9.105, 0.179, 10.979], [-9.104, 2.715, 10.999], [-1.518, 1.442, 12.706], [-2.924, 5.706, 13.121], [-2.918, 3.005, 13.123], [-0.118, 3.006, 13.131], [-0.129, 5.707, 13.14], [-9.506, 2.997, 13.848], [-9.516, 5.72, 13.851], [-5.68, 5.716, 13.839], [-5.688, 2.999, 13.837], [-7.595, 1.453, 14.815], [-11.41, 1.454, 15.055], [-3.683, 4.355, 15.19], [-3.783, 1.455, 15.036], [-7.596, 4.362, 15.213], [-11.503, 4.353, 15.202], [-5.618, 5.839, 16.508], [-9.573, 5.834, 16.525], [-1.513, 5.802, 16.301], [-5.617, 2.879, 16.512], [-9.573, 2.882, 16.525], [-1.514, 2.906, 16.295], [-7.598, 1.456, 17.772], [-11.668, 1.451, 17.724], [-3.509, 1.45, 17.699], [-7.596, 4.358, 17.878], [-11.653, 4.356, 17.868], [-3.526, 4.355, 17.848], [-5.559, 2.892, 19.145], [-9.629, 2.89, 19.17], [-1.51, 2.91, 19.095], [-5.561, 5.817, 19.131], [-9.629, 5.82, 19.168], [-1.508, 5.802, 19.117], [-7.599, 4.362, 20.558], [-11.638, 4.353, 20.561], [-3.542, 4.354, 20.521], [-7.597, 1.455, 20.48], [-11.661, 1.447, 20.444], [-3.514, 1.447, 20.402], [-5.569, 5.839, 21.734], [-9.615, 5.806, 21.822], [-1.517, 5.764, 21.858], [-5.573, 2.908, 21.775], [-9.616, 2.91, 21.827], [-1.51, 2.891, 21.774]]}}, {"contact_face": "(100)", "contact_strains_percent": [-1.5, -5.9], "area_angstrom2": 70.6, "formula": "Ga64Nb15O96Zn55", "electron_barrier_eV": 0.21, "hole_barrier_eV": 3.98, "interface_energy_J_per_m2": 1.97, "k_mesh": [4, 4, 1], "largest_force_eV_per_angstrom": 0.076, "relaxation_settled": true, "thickest_mixed_layer_angstrom": 0.0, "contact_atoms": 70, "contact_atoms_over_3.6_angstrom_from_the_semiconductors": 50, "structure_from_the_learned_potential": {"lattice_angstrom": [[6.077, 5.808, 0.0], [-6.077, 5.808, 0.0], [-1.015, 3.139, 38.72]], "species": ["Zn", "Zn", "Zn", "Zn", "Nb", "Nb", "Nb", "Nb", "Nb", "Zn", "Zn", "Zn", "Zn", "Zn", "Zn", "Zn", "Zn", "Zn", "Zn", "Zn", "O", "O", "O", "Ga", "O", "O", "Ga", "O", "O", "O", "Ga", "Ga", "Ga", "Ga", "Ga", "Ga", "O", "O", "O", "O", "O", "O", "O", "O", "Ga", "Ga", "Ga", "Ga", "Ga", "Ga", "Ga", "Ga", "O", "O", "O", "O", "O", "O", "O", "O", "O", "O", "O", "O", "O", "O", "O", "O", "Ga", "Ga", "Ga", "Ga", "Ga", "Ga", "Ga", "Ga", "O", "O", "O", "O", "O", "O", "O", "O", "Ga", "Ga", "Ga", "Ga", "Ga", "Ga", "Ga", "Ga", "O", "O", "O", "O", "O", "O", "O", "O", "O", "O", "O", "O", "O", "O", "O", "O", "Ga", "Ga", "Ga", "Ga", "Ga", "Ga", "Ga", "Ga", "O", "O", "O", "O", "O", "O", "O", "O", "Ga", "Ga", "Ga", "Ga", "Ga", "Ga", "Ga", "Ga", "O", "O", "O", "O", "O", "O", "O", "O", "O", "O", "O", "O", "O", "O", "O", "O", "Ga", "Ga", "Ga", "Ga", "Ga", "Ga", "Ga", "Ga", "O", "O", "O", "O", "O", "O", "O", "O", "Ga", "Ga", "Ga", "Ga", "Ga", "Ga", "O", "Ga", "O", "O", "O", "O", "O", "Ga", "O", "O", "Zn", "Zn", "Zn", "Zn", "Zn", "Zn", "Zn", "Zn", "Zn", "Zn", "Nb", "Nb", "Nb", "Nb", "Nb", "Zn", "Zn", "Zn", "Zn", "Zn", "Zn", "Zn", "Zn", "Zn", "Zn", "Zn", "Zn", "Zn", "Zn", "Zn", "Nb", "Nb", "Nb", "Nb", "Nb", "Zn", "Zn", "Zn", "Zn", "Zn", "Zn", "Zn", "Zn", "Zn", "Zn", "Zn", "Zn", "Zn", "Zn", "Zn"], "cartesian_positions_angstrom": [[1.844, 2.386, -15.429], [-1.721, 3.542, -15.435], [-0.547, 7.059, -15.393], [0.675, 10.476, -15.391], [-1.815, 9.342, -15.353], [0.678, 4.781, -15.324], [1.943, 8.185, -15.34], [-0.545, 1.152, -15.324], [-2.982, 5.87, -15.256], [3.108, 5.864, -15.3], [0.065, 8.764, -13.542], [0.061, 2.974, -13.526], [2.406, 4.073, -13.386], [-1.203, 5.14, -13.286], [3.824, 7.648, -13.347], [-3.724, 4.144, -13.264], [-2.225, 7.573, -13.247], [-4.761, 6.598, -13.241], [4.886, 5.137, -13.222], [1.314, 6.586, -13.172], [4.487, 4.341, -11.048], [1.536, 1.563, -11.097], [1.597, 7.306, -11.089], [-0.005, 8.754, -11.04], [-1.653, 7.437, -11.086], [-4.419, 4.233, -11.057], [3.035, 2.956, -10.708], [-1.589, 1.648, -11.033], [-1.533, 4.283, -11.058], [1.585, 4.201, -10.977], [-0.003, 2.936, -10.899], [-3.038, 2.897, -10.715], [-1.538, 5.859, -10.045], [-4.535, 5.816, -10.038], [4.546, 5.874, -10.005], [1.533, 5.8, -9.996], [0.002, 8.712, -9.047], [3.04, 2.893, -8.858], [0.016, 0.056, -9.034], [-3.035, 5.87, -8.995], [-0.016, 5.871, -9.03], [3.042, 5.873, -8.967], [-0.004, 2.898, -8.961], [-3.039, 2.904, -8.862], [-1.467, 8.731, -7.88], [1.492, 2.923, -7.842], [1.47, 8.73, -7.879], [-1.496, 2.928, -7.839], [-3.04, 5.741, -7.04], [0.004, 11.56, -7.042], [-0.006, 5.764, -7.041], [3.041, 5.736, -7.03], [4.578, 4.535, -7.027], [1.504, 4.547, -7.022], [-4.571, 4.536, -7.03], [-1.511, 4.544, -7.006], [-1.501, 7.154, -6.911], [-4.567, 7.144, -6.901], [1.498, 7.154, -6.911], [4.572, 7.145, -6.902], [-3.037, 5.958, -5.081], [0.002, 0.151, -5.069], [0.001, 5.961, -5.068], [3.038, 5.957, -5.081], [-3.038, 8.578, -4.931], [0.0, 2.77, -4.931], [0.0, 8.578, -4.931], [3.038, 8.578, -4.931], [-1.519, 7.369, -4.864], [1.519, 1.561, -4.864], [1.519, 7.369, -4.864], [-1.519, 1.561, -4.864], [-3.038, 4.38, -4.054], [0.0, 10.188, -4.054], [0.0, 4.38, -4.054], [3.038, 4.38, -4.054], [-1.519, 4.423, -3.02], [-4.557, 4.423, -3.02], [1.519, 4.423, -3.02], [4.557, 4.423, -3.02], [-1.519, 7.234, -2.931], [-4.557, 7.234, -2.931], [1.519, 7.234, -2.931], [4.557, 7.234, -2.931], [0.0, 7.276, -1.897], [-3.038, 7.276, -1.897], [3.038, 7.276, -1.897], [0.0, 1.469, -1.897], [-1.519, 4.288, -1.087], [1.519, 10.096, -1.087], [1.519, 4.288, -1.087], [-1.519, 10.096, -1.087], [0.0, 3.079, -1.02], [-3.038, 3.079, -1.02], [3.038, 3.079, -1.02], [0.0, 8.886, -1.02], [0.0, 5.69, -0.913], [-3.038, 5.69, -0.913], [3.038, 5.69, -0.913], [0.0, 11.498, -0.913], [-1.519, 4.504, 0.913], [-4.557, 4.504, 0.913], [1.519, 4.504, 0.913], [4.557, 4.504, 0.913], [-1.519, 7.116, 1.02], [-4.557, 7.116, 1.02], [1.519, 7.116, 1.02], [4.557, 7.116, 1.02], [0.0, 5.907, 1.087], [-3.038, 5.907, 1.087], [3.038, 5.907, 1.087], [0.0, 0.099, 1.087], [-1.519, 2.918, 1.897], [1.519, 8.726, 1.897], [1.519, 2.918, 1.897], [-1.519, 8.726, 1.897], [0.0, 2.961, 2.931], [-3.038, 2.961, 2.931], [3.038, 2.961, 2.931], [0.0, 8.769, 2.931], [0.0, 5.772, 3.02], [-3.038, 5.772, 3.02], [3.038, 5.772, 3.02], [0.0, 11.58, 3.02], [1.519, 5.814, 4.054], [-1.519, 5.814, 4.054], [4.557, 5.814, 4.054], [-4.557, 5.814, 4.054], [0.0, 2.826, 4.864], [3.038, 8.634, 4.864], [-3.038, 8.634, 4.864], [0.0, 8.634, 4.864], [1.519, 1.616, 4.931], [-1.519, 1.616, 4.931], [-1.519, 7.424, 4.931], [1.519, 7.424, 4.931], [1.519, 4.235, 5.07], [-1.519, 4.237, 5.082], [-1.518, 10.046, 5.081], [1.519, 10.042, 5.068], [3.022, 3.048, 6.904], [0.021, 8.85, 6.909], [0.011, 3.048, 6.904], [-3.055, 3.041, 6.911], [-3.048, 5.652, 7.01], [0.014, 5.658, 7.028], [3.018, 5.659, 7.027], [0.015, 11.459, 7.027], [4.554, 4.461, 7.028], [-1.518, 4.456, 7.038], [-4.554, 4.434, 7.039], [1.515, 4.441, 7.041], [-3.069, 7.267, 7.846], [0.031, 1.466, 7.854], [0.049, 7.273, 7.874], [2.988, 7.272, 7.877], [-1.518, 7.287, 8.858], [-1.523, 1.49, 8.862], [-1.52, 10.125, 8.965], [-1.519, 4.325, 8.991], [1.522, 1.486, 8.981], [1.536, 10.133, 9.027], [1.507, 4.328, 9.032], [1.517, 7.289, 9.041], [-0.012, 10.205, 9.994], [3.053, 4.318, 10.005], [-0.02, 4.383, 10.036], [-3.018, 4.334, 10.038], [-1.517, 7.297, 10.708], [4.555, 7.24, 10.714], [-0.079, 0.179, 10.988], [-4.558, 7.262, 10.932], [-2.952, 8.549, 11.035], [-0.132, 5.969, 11.052], [-3.013, 5.897, 11.067], [3.102, 5.848, 11.056], [3.165, 8.565, 11.079], [1.517, 7.262, 11.033], [-0.067, 8.694, 11.08], [-0.026, 2.833, 11.097], [0.227, 9.437, 13.171], [2.731, 5.094, 13.19], [0.218, 3.614, 13.223], [-2.316, 2.644, 13.235], [-0.797, 6.069, 13.248], [-3.321, 5.098, 13.237], [-2.283, 8.392, 13.324], [5.231, 6.142, 13.348], [1.482, 1.444, 13.513], [1.481, 7.261, 13.532], [-1.557, 4.356, 15.233], [2.088, 3.27, 15.308], [-5.209, 5.444, 15.307], [-0.405, 7.844, 15.326], [3.36, 6.685, 15.335], [4.516, 4.358, 15.276], [2.092, 8.969, 15.375], [0.869, 5.555, 15.381], [-2.815, 6.683, 15.407], [-0.299, 2.029, 15.408], [2.704, 4.954, 17.343], [1.481, 1.451, 17.331], [0.257, 9.574, 17.344], [-0.97, 6.087, 17.331], [-2.145, 2.63, 17.334], [-2.182, 8.436, 17.34], [-3.376, 4.925, 17.329], [1.477, 7.266, 17.347], [0.258, 3.796, 17.327], [5.144, 6.094, 17.346], [2.082, 3.2, 19.334], [-5.196, 5.52, 19.351], [-0.355, 7.843, 19.346], [-1.557, 4.356, 19.364], [3.302, 6.683, 19.349], [4.518, 4.361, 19.354], [-2.775, 6.681, 19.35], [2.086, 9.002, 19.346], [0.868, 5.522, 19.352], [-0.34, 2.033, 19.349], [2.676, 4.926, 21.363], [1.499, 1.466, 21.369], [0.273, 9.597, 21.354], [-0.949, 6.105, 21.367], [-2.172, 2.602, 21.359], [-2.172, 8.444, 21.37], [-3.367, 4.932, 21.361], [1.464, 7.275, 21.353], [0.269, 3.763, 21.373], [5.13, 6.103, 21.354]]}, "structure_relaxed_in_r2scan": {"lattice_angstrom": [[6.077, 5.808, 0.0], [-6.077, 5.808, 0.0], [-1.116, 3.076, 38.706]], "species": ["Zn", "Zn", "Zn", "Zn", "Nb", "Nb", "Nb", "Nb", "Nb", "Zn", "Zn", "Zn", "Zn", "Zn", "Zn", "Zn", "Zn", "Zn", "Zn", "Zn", "O", "O", "O", "Ga", "O", "O", "Ga", "O", "O", "O", "Ga", "Ga", "Ga", "Ga", "Ga", "Ga", "O", "O", "O", "O", "O", "O", "O", "O", "Ga", "Ga", "Ga", "Ga", "Ga", "Ga", "Ga", "Ga", "O", "O", "O", "O", "O", "O", "O", "O", "O", "O", "O", "O", "O", "O", "O", "O", "Ga", "Ga", "Ga", "Ga", "Ga", "Ga", "Ga", "Ga", "O", "O", "O", "O", "O", "O", "O", "O", "Ga", "Ga", "Ga", "Ga", "Ga", "Ga", "Ga", "Ga", "O", "O", "O", "O", "O", "O", "O", "O", "O", "O", "O", "O", "O", "O", "O", "O", "Ga", "Ga", "Ga", "Ga", "Ga", "Ga", "Ga", "Ga", "O", "O", "O", "O", "O", "O", "O", "O", "Ga", "Ga", "Ga", "Ga", "Ga", "Ga", "Ga", "Ga", "O", "O", "O", "O", "O", "O", "O", "O", "O", "O", "O", "O", "O", "O", "O", "O", "Ga", "Ga", "Ga", "Ga", "Ga", "Ga", "Ga", "Ga", "O", "O", "O", "O", "O", "O", "O", "O", "Ga", "Ga", "Ga", "Ga", "Ga", "Ga", "O", "Ga", "O", "O", "O", "O", "O", "Ga", "O", "O", "Zn", "Zn", "Zn", "Zn", "Zn", "Zn", "Zn", "Zn", "Zn", "Zn", "Nb", "Nb", "Nb", "Nb", "Nb", "Zn", "Zn", "Zn", "Zn", "Zn", "Zn", "Zn", "Zn", "Zn", "Zn", "Zn", "Zn", "Zn", "Zn", "Zn", "Nb", "Nb", "Nb", "Nb", "Nb", "Zn", "Zn", "Zn", "Zn", "Zn", "Zn", "Zn", "Zn", "Zn", "Zn", "Zn", "Zn", "Zn", "Zn", "Zn"], "cartesian_positions_angstrom": [[1.938, 2.438, -15.494], [-1.647, 3.601, -15.444], [-0.474, 7.106, -15.427], [0.748, 10.516, -15.375], [-1.711, 9.394, -15.437], [0.769, 4.826, -15.316], [2.03, 8.234, -15.322], [-0.451, 1.201, -15.283], [-2.922, 5.929, -15.263], [3.193, 5.889, -15.27], [0.078, 8.745, -13.529], [0.118, 3.062, -13.539], [2.468, 3.919, -13.391], [-1.125, 5.296, -13.352], [3.878, 7.692, -13.395], [-3.697, 4.222, -13.252], [-2.24, 7.66, -13.229], [-4.693, 6.703, -13.193], [4.898, 5.098, -13.182], [1.417, 6.616, -13.162], [4.539, 4.453, -11.119], [1.344, 1.519, -11.051], [1.657, 7.267, -11.05], [-0.028, 8.696, -11.082], [-1.598, 7.396, -11.006], [-4.363, 4.228, -11.06], [2.956, 2.953, -10.982], [-1.558, 1.685, -10.952], [-1.503, 4.221, -10.998], [1.406, 4.175, -10.815], [-0.044, 2.913, -10.665], [-3.04, 2.883, -10.687], [-1.544, 5.827, -10.028], [-4.561, 5.78, -10.025], [4.547, 5.884, -9.986], [1.509, 5.792, -9.939], [0.013, 8.725, -9.042], [3.024, 2.894, -8.981], [0.005, 0.028, -8.972], [-3.054, 5.831, -8.971], [-0.042, 5.872, -8.957], [3.044, 5.87, -8.93], [-0.037, 2.868, -8.786], [-3.047, 2.902, -8.809], [-1.509, 8.718, -7.972], [1.555, 2.921, -7.858], [1.449, 8.732, -7.864], [-1.545, 2.93, -7.741], [-3.052, 5.752, -7.036], [-0.007, 11.528, -7.036], [-0.013, 5.756, -7.028], [3.043, 5.71, -7.019], [4.562, 4.491, -7.006], [1.513, 4.53, -6.976], [-4.575, 4.522, -6.963], [-1.534, 4.55, -6.913], [-1.522, 7.17, -6.896], [-4.546, 7.145, -6.869], [1.49, 7.152, -6.87], [4.551, 7.119, -6.841], [-3.041, 5.97, -5.036], [-0.002, 0.154, -5.04], [-0.004, 5.97, -5.034], [3.031, 5.96, -5.042], [-3.038, 8.578, -4.931], [0.0, 2.77, -4.931], [0.0, 8.578, -4.931], [3.038, 8.578, -4.931], [-1.519, 7.369, -4.864], [1.519, 1.561, -4.864], [1.519, 7.369, -4.864], [-1.519, 1.561, -4.864], [-3.038, 4.38, -4.054], [0.0, 10.188, -4.054], [0.0, 4.38, -4.054], [3.038, 4.38, -4.054], [-1.519, 4.423, -3.02], [-4.557, 4.423, -3.02], [1.519, 4.423, -3.02], [4.557, 4.423, -3.02], [-1.519, 7.234, -2.931], [-4.557, 7.234, -2.931], [1.519, 7.234, -2.931], [4.557, 7.234, -2.931], [0.0, 7.276, -1.897], [-3.038, 7.276, -1.897], [3.038, 7.276, -1.897], [0.0, 1.469, -1.897], [-1.519, 4.288, -1.087], [1.519, 10.096, -1.087], [1.519, 4.288, -1.087], [-1.519, 10.096, -1.087], [0.0, 3.079, -1.02], [-3.038, 3.079, -1.02], [3.038, 3.079, -1.02], [0.0, 8.886, -1.02], [0.0, 5.69, -0.913], [-3.038, 5.69, -0.913], [3.038, 5.69, -0.913], [0.0, 11.498, -0.913], [-1.519, 4.504, 0.913], [-4.557, 4.504, 0.913], [1.519, 4.504, 0.913], [4.557, 4.504, 0.913], [-1.519, 7.116, 1.02], [-4.557, 7.116, 1.02], [1.519, 7.116, 1.02], [4.557, 7.116, 1.02], [0.0, 5.907, 1.087], [-3.038, 5.907, 1.087], [3.038, 5.907, 1.087], [0.0, 0.099, 1.087], [-1.519, 2.918, 1.897], [1.519, 8.726, 1.897], [1.519, 2.918, 1.897], [-1.519, 8.726, 1.897], [0.0, 2.961, 2.931], [-3.038, 2.961, 2.931], [3.038, 2.961, 2.931], [0.0, 8.769, 2.931], [0.0, 5.772, 3.02], [-3.038, 5.772, 3.02], [3.038, 5.772, 3.02], [0.0, 11.58, 3.02], [1.519, 5.814, 4.054], [-1.519, 5.814, 4.054], [4.557, 5.814, 4.054], [-4.557, 5.814, 4.054], [0.0, 2.826, 4.864], [3.038, 8.634, 4.864], [-3.038, 8.634, 4.864], [0.0, 8.634, 4.864], [1.519, 1.616, 4.931], [-1.519, 1.616, 4.931], [-1.519, 7.424, 4.931], [1.519, 7.424, 4.931], [1.521, 4.232, 5.041], [-1.516, 4.225, 5.038], [-1.512, 10.041, 5.042], [1.523, 10.033, 5.035], [3.044, 3.072, 6.844], [0.03, 8.848, 6.872], [-0.008, 3.05, 6.869], [-3.035, 3.026, 6.894], [-3.024, 5.646, 6.918], [0.018, 5.672, 6.967], [3.034, 5.699, 7.004], [0.008, 11.471, 6.974], [4.555, 4.481, 7.017], [-1.505, 4.444, 7.036], [-4.543, 4.438, 7.029], [1.526, 4.472, 7.036], [-3.016, 7.264, 7.752], [-0.03, 1.465, 7.854], [0.068, 7.27, 7.87], [3.027, 7.283, 7.962], [-1.511, 7.289, 8.817], [-1.505, 1.491, 8.968], [-1.518, 10.128, 8.926], [-1.503, 4.359, 8.97], [1.552, 1.512, 8.799], [1.564, 10.132, 8.961], [1.515, 4.358, 8.975], [1.511, 7.282, 9.04], [0.012, 10.209, 9.94], [3.054, 4.308, 9.979], [0.002, 4.404, 10.026], [-3.009, 4.362, 10.03], [-1.517, 7.313, 10.696], [4.616, 7.224, 10.953], [0.095, 0.207, 10.829], [-4.523, 7.279, 10.684], [-3.001, 8.508, 10.945], [-0.182, 5.972, 11.042], [-3.059, 5.961, 11.015], [3.098, 5.755, 11.097], [3.134, 8.604, 11.018], [1.536, 7.304, 11.08], [-0.122, 8.735, 11.05], [0.163, 2.862, 11.062], [0.166, 9.436, 13.174], [2.746, 5.12, 13.175], [0.19, 3.564, 13.203], [-2.271, 2.588, 13.225], [-0.806, 6.031, 13.249], [-3.349, 4.995, 13.312], [-2.293, 8.344, 13.396], [5.202, 6.305, 13.383], [1.466, 1.404, 13.539], [1.482, 7.275, 13.521], [-1.572, 4.328, 15.248], [2.048, 3.252, 15.284], [-5.247, 5.429, 15.3], [-0.442, 7.825, 15.324], [3.31, 6.67, 15.408], [4.48, 4.365, 15.25], [2.063, 8.953, 15.381], [0.84, 5.545, 15.376], [-2.84, 6.655, 15.44], [-0.341, 2.013, 15.474], [2.662, 4.922, 17.357], [1.458, 1.434, 17.331], [0.235, 9.556, 17.344], [-0.991, 6.072, 17.341], [-2.178, 2.627, 17.362], [-2.203, 8.428, 17.342], [-3.403, 4.91, 17.34], [1.441, 7.246, 17.358], [0.241, 3.782, 17.338], [5.109, 6.056, 17.368], [2.054, 3.176, 19.335], [-5.213, 5.5, 19.346], [-0.381, 7.835, 19.344], [-1.575, 4.351, 19.356], [3.28, 6.668, 19.347], [4.493, 4.349, 19.357], [-2.798, 6.668, 19.347], [2.066, 8.987, 19.337], [0.847, 5.512, 19.356], [-0.365, 2.017, 19.337], [2.655, 4.897, 21.325], [1.47, 1.452, 21.356], [0.248, 9.588, 21.347], [-0.979, 6.093, 21.364], [-2.178, 2.611, 21.336], [-2.196, 8.419, 21.35], [-3.392, 4.91, 21.358], [1.448, 7.281, 21.32], [0.237, 3.744, 21.356], [5.122, 6.093, 21.332]]}}], "notes_on_the_results": {"notes": ["at electron barriers under 0.31 eV the Fermi level is inside r²SCAN's own conduction band, whose electrons may hold the barrier up", "the search could add or remove atoms at the chemical potentials given, as if from a reservoir, and the interface energy includes what that gained; had the two crystals been their only source, with pure elements left over, the same cells would give 1.91 J/m², or less if those elements reacted in turn", "the valence edge is the highest level on the k-mesh, without spin–orbit coupling, so the gap and the hole barrier may be a little over this method's converged values"]}, "run_times": ["structure search with the learned potential PET-MAD, 3 runs (160 to 230 atoms): 658 to 1,056 s each on 16 vCPUs (AMD EPYC).", "r²SCAN relaxation, 3 runs (160 to 230 atoms): 300 to 600 s each on 16 vCPUs (Intel Xeon).", "r²SCAN single point (160 atoms): 1,729 s on 16 vCPUs (Intel Xeon).", "r²SCAN single point (220 atoms): 583 s on 16 vCPUs (Intel Xeon).", "r²SCAN single point (230 atoms): 217 s on 60 vCPUs (Intel Xeon)."]}